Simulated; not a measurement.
{"formula": "RbF", "space_group": "Fm-3m", "property": "relaxed structure and ground state", "method": {"name": "r²SCAN+rVV10", "program": "dft", "in_general": "The crystal is relaxed with density functional theory in a plane-wave PAW code, using r²SCAN+rVV10, with spin. That is r²SCAN, a meta-GGA functional, with the nonlocal rVV10 term for dispersion forces. DFT starts from a learned potential's guess (PET-MAD or PET-OMat) where that lies near the starting structure, and from the starting structure too where the guess goes far. A few collinear magnetic orders are tried wherever a moment survives, and the relaxation keeps the starting symmetry unless such an order lowers it. All this is at 0 K, for perfectly ordered crystals, without zero-point energy, spin–orbit coupling or a Hubbard U."}, "structure": {"cell": {"a": 5.588}, "sites": [["Rb", "4a", 0, 0, 0], ["F", "4b", 0.5, 0.5, 0.5]], "relaxed_in": "r²SCAN+rVV10", "starting_structure": "a measured one from the Crystallography Open Database", "before_relaxation": {"space_group": "Fm-3m", "cell": {"a": 5.64}, "sites": [["Rb", "4a", 0, 0, 0], ["F", "4b", 0.5, 0.5, 0.5]]}}, "values": {"volume_Å3_per_atom": 21.81, "density_g_per_cm3": 3.98, "formation_energy_eV_per_atom": -2.916, "cohesive_energy_eV_per_atom": 3.78, "band_gap_eV": 6.35, "least_direct_gap_eV": 6.49, "magnetic_order": "none"}, "measured": ["Measured at an unlisted temperature: a = 5.640 Å (Wyckoff, Crystal Structures, volume 1, 1963; COD 9008708). The relaxed volume is 2.7% smaller."], "notes_on_the_results": {"notes": ["Relaxed RbF: space group Fm-3m, 2 atoms in the primitive cell, 21.81 Å³ per atom, 3.98 g/cm³", "Neighbours: Rb has 6 F at 2.79 Å [RbF₆ octahedron]. F has 6 Rb at 2.79 Å. The shortest Rb–Rb distance is 3.95 Å.", "Formation energy: −2.916 eV per atom, from bcc Rb (space group Im-3m) and F₂ molecules.", "Cohesive energy: 3.78 eV per atom, from free atoms. The elements' own are Rb 0.83, F 0.89.", "Magnetism: no moments survive from a start with parallel spins.", "Band gap (r²SCAN+rVV10): 6.35 eV, indirect, from X to Γ. The least direct gap is 6.49 eV, at Γ."]}, "run_times": {"this_calculation": ["r²SCAN+rVV10 single point, 2 runs (2 atoms): 2 s (1,024 k-points) and 3 s (6×6×6 k-mesh, spin-polarised) on 4 vCPUs (Intel Xeon).", "r²SCAN+rVV10 relaxation (2 atoms, 6×6×6 k-mesh, 4 steps): 5 s on 4 vCPUs (Intel Xeon).", "r²SCAN+rVV10 single point with band energies, 2 runs (2 atoms, 6×6×6 k-mesh): 1 s (bands at 12 k-points) and 2 s (bands at 68 k-points) on 4 vCPUs (Intel Xeon).", "Together these used 52 vCPU-seconds."]}}